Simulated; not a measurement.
{"title": "Selective deposition: binding and first reactions of Hf(OiPr)₄ [tetraisopropoxohafnium] on a disordered RuO₂ layer on Ru(0001), with 3.8 OH per nm² (a model of ruthenium's native oxide)", "notation": "A star marks what is bound to the surface. OiPr is isopropoxo.", "series": [{"series": "Selective deposition: Hf(OiPr)₄ [tetraisopropoxohafnium] on each surface", "what_changes": "the surface"}, {"series": "Selective deposition: each precursor on a disordered RuO₂ layer on Ru(0001), with 3.8 OH per nm² (a model of ruthenium's native oxide)", "what_changes": "the precursor"}], "method": {"slab": "The slab has 3 atomic layers of the metal, of which the lowest is held at the bulk's places, under 16 formula units of RuO₂ that a learned potential cooled from 1400 K. r²SCAN+rVV10 chose the places of three split water molecules, and then relaxed shaken forms and the potential's annealed ones, until 60 further shakes gained under 0.02 eV. For this record DFT relaxed all but the 25 held atoms of the slab's 132 (Ru₉₁H₆O₃₅), in a periodic cell of 13.49 by 13.49 Å at 120° (1.57 nm²) that is 32.5 Å high.", "dft": "Plane-wave PAW DFT, with a cutoff of 540 eV (around which the plane waves fade out), the single k-point (0.25, 0.25), Gaussian smearing of 0.2 eV and a dipole correction. Each gas is one molecule in a box, at the same cutoff. Structures were converged on r²SCAN+rVV10's own forces, to 0.03 eV/Å unless a doubt says otherwise, by our optimiser, in which a learned potential only chooses the next point. Each energy is then a single point with a search for lower electronic states, magnetic ones included. The values in optB88-vdW, rev-vdW-DF2 and RPBE are such single points on r²SCAN+rVV10's structures, and not those methods' own minima or saddles. RPBE has no dispersion term, so can put a state that dispersion binds, as it does a large adsorbed molecule, far too high.", "search_for_poses": "Poses of the whole molecule were proposed by the learned potential PET-MAD-S 1.6.0, the learned potential PET-OMat-S 1.0.0 and another learned potential, from 320 starts and by brief heating. DFT relaxed 7 of the lowest. The bound state is the lowest that stayed whole, of those and of the reactions' own starts, and a lower one may exist.", "search_for_reactions": "The sorts of reaction were chosen by rule, from the molecule's groups and the face's sites. Each was searched with the potential PET-MAD (PET-MAD-S 1.6, learned from r²SCAN without spin), with D3(BJ) added, from many docked starts at a few sites of each kind and from the lowest poses, by climbing from half-made bonds and by driving them. DFT followed the likeliest paths of the likeliest sorts, going by their tops and by how firmly their products are held. A product is its own path's, and a lower one may lie at another site. A saddle has a negative curvature in DFT, and was followed down on both sides. No barrier was searched for between the gas, the bound state and a path's own start. A lower path, or another reaction altogether, may exist.", "warnings": "The optimiser's points go through the program's interface for dynamics, which can warn of a trajectory's energy whenever the search jumps to an unrelated structure. A real change of electronic state at a given structure shows against its single point, and is then listed as a doubt.", "states": "All of these are r²SCAN+rVV10's, unless a key names another method. An atom's number is its place in the cell, and a bonded neighbour is any atom within about 1.3 times the sum of the covalent radii, which at a saddle can be a mere contact. Energies count from the surface before the step, with any arriving gas far away. An imaginary wavenumber is from DFT's curvature along a direction that the optimiser's model gave, so its size is a lower limit. Atoms' moments are Hirshfeld's. Where a molecule has no bound empty level, its LUMO is a state of its box. A d band's centre is taken from 10 eV below the Fermi level to 5 eV above. The dipole is the whole cell's, and is positive where its positive end is on top. Positions are those of the molecule and the atoms that hold it, with the vacuum along +z."}, "known_errors": ["This method's transition states missed our check against measurements: r²SCAN+rVV10 put 18 of 19, mostly of small molecules on silicon and metals, lower against the gas than experiments do, and was off by 0.38 eV on average (76% of their mean size, or 3.7 decades in a rate at 250 °C), and rev-vdW-DF2 by 0.30 eV (59%). A second check judged r²SCAN+rVV10's mean errors by pass marks that we fixed beforehand. Its measurements are mostly of small molecules, and its desorptions mostly of weakly bound ones, near 200 K. The 55 free-energy barriers to desorption from metals were 22% off, mostly too high, which passes, but is no better than guessing one value for all (rev-vdW-DF2 was 30% off, mostly too low, and misses). Without Au and Ag r²SCAN+rVV10's error is 32%, which would miss. The 31 on bare oxides and graphite were 18% off, which passes (rev-vdW-DF2 was 29% off, and misses). The 20 prefactors of desorption were 1.5 decades off, mostly too high, which only just passes, but is no better than guessing one value for all. The 16 free-energy barriers to a first reaction on metals were 26% off, mostly too low, which misses (rev-vdW-DF2 was 26% off, mostly too low, and misses). The 14 free-energy barriers to a layer's decomposition on metals were 51% off, mostly too high, which misses, and is no better than guessing one value for all (rev-vdW-DF2 was 50% off, and misses). The worst was four times too high, in a perfect layer that left its fragments no free site, and 3 more layers gave no value. The 10 chances that a precursor reacts at a collision were 4.2 decades off, too high in 8, which misses, and is no better than guessing one value for all (rev-vdW-DF2 was 4.0 decades off, too high in 8, and misses). About half of those references are our estimates from the dose that saturates a face, whereas the calculation is for its best site. The 12 chances that H₂ or CH₄ reacts at a collision with a metal were 1.6 decades off, too high in 12, which passes (rev-vdW-DF2 was 1.0 decades off, too high in 10, and passes). The 43 full layers' densities were 27% off, which misses. On metals the outcome was right for 42 of 43 molecules that react on heating, and 18 of 27 that leave whole, which misses. Another 5 of its slowest cases hadn't ended. No rate was checked for a precursor of Mo, Ru or Hf, on a native oxide, or for any precursor on a layer.", "In r²SCAN+rVV10, 39 bound states moved by 0.02 eV on average (1% of the binding), and by 0.2 eV at most. The tops of 34 fastest reactions moved by 0.11 eV (11% of the barrier): four were lower by 0.1 to 0.5 eV, and three were higher, the worst by 0.8 and 1.2 eV. Once a slower reaction's top fell by 0.5 eV, which made it the fastest. Both searches share their potentials and their rules for sites, so they can miss the same path.", "Outside the rates, energies are electronic ones, extrapolated to no smearing, with no zero-point, thermal or entropy terms and no spin–orbit coupling. They hold for this slab and coverage, and the slab's size wasn't varied for this case.", "The face is one ideal slab, without steps, defects or impurities other than any that its description names, and it carries one such molecule in each cell.", "These are calculated steps on ideal slabs, and no forecast of whether or where a film grows, even where the methods agree. A rule that we built on such steps called 22 of 50 published cases of selective deposition rightly (44%), where always saying “no selectivity” gets 25."], "doubts": ["Some of these results are doubtful; see the notes after them."], "binding": {"value": {"quantity": "adsorption energy, which is negative where it binds. With its sign turned it's the barrier to desorption, if none lies in the way of adsorption", "eV": {"r²SCAN+rVV10": -3.04, "optB88-vdW": -2.76, "rev-vdW-DF2": -2.25, "RPBE": 0.42}, "agreement": "The slab's 3 methods with dispersion agree on the sign, and span 0.79 eV, or 26% of r²SCAN+rVV10's value. RPBE, without dispersion, has the opposite sign to r²SCAN+rVV10."}, "relaxed_poses_above_the_lowest_in_r²SCAN+rVV10_eV": "0.00, 0.09, 0.16 (it reacted), 0.32, 0.40, 0.53 (it reacted), 0.91. These are the relaxations' own energies, before any search for a lower magnetic state.", "held_by": "1 bond between its Hf and the face's O and 2 bonds between its O and the face's Ru", "shortest_distances_Å": {"its Hf to the face's O": 2.17, "its O to the face's Ru": 2.07}, "its_most_stretched_bond": "Hf–O, by 7%", "states": {"the surface alone": {"bonded_neighbours_Å": {"Ru91": "O108 1.83, O111 1.87, O113 1.96, O117 1.97, O81 2.02", "O111": "Ru118 1.87, Ru91 1.87"}, "bader_charges_e": {"Ru91": 1.76, "O111": -0.8}, "moments_muB": {"cell": -3.83, "Ru91": -0.2, "O111": 0.0}, "work_function_eV": 5.54, "d_band_centres_from_the_fermi_level_eV": {"Ru91": -1.73}, "cell's_moment_by_method_muB": {"r²SCAN+rVV10": 3.8, "rev-vdW-DF2": 0.0, "optB88-vdW": 0.0, "RPBE": 0.4}, "dipole_e_Å": -0.24}, "the free molecule": {"bonded_neighbours_Å": {"Hf133": "O148 1.92, O159 1.92, O170 1.92, O137 1.92", "O159": "C157 1.40, Hf133 1.92"}, "bader_charges_e": {"Hf133": 2.64, "O159": -1.27}, "homo_lumo_gap_eV": {"r²SCAN+rVV10": 5.94}}, "the bound molecule": {"bonded_neighbours_Å": {"Ru91": "O108 1.91, O113 1.96, O111 2.01, O81 2.03, O159 2.07, O117 2.10", "O111": "Ru118 1.96, Ru91 2.01, Hf133 2.17", "Hf133": "O137 1.92, O148 1.93, O159 2.03, O170 2.05, O111 2.17", "O159": "C157 1.46, Hf133 2.03, Ru91 2.07"}, "bader_charges_e": {"Ru91": 1.79, "O111": -1.08, "Hf133": 2.66, "O159": -1.15, "sum over the atoms from the gas": 0.33}, "moments_muB": {"cell": -6.24, "Ru91": -1.23, "O111": -0.12, "Hf133": -0.01, "O159": -0.02}, "work_function_eV": 4.53, "dipole_e_Å": 0.65}}, "vibrations": {"method": "r²SCAN+rVV10, harmonic, with imaginary wavenumbers written as negative", "moving_atoms": "C12H28HfO6", "zero_point_energy_less_the_reactants_eV": 0.09, "wavenumbers_per_cm": [3129, 3110, 3110, 3108, 3105, 3105, 3103, 3102, 3102, 3099, 3099, 3094, 3093, 3093, 3092, 3088, 3078, 3031, 3021, 3017, 3016, 3016, 3014, 3013, 3010, 3003, 2950, 2927, 1501, 1499, 1497, 1494, 1486, 1485, 1483, 1482, 1479, 1476, 1473, 1472, 1471, 1469, 1467, 1465, 1401, 1399, 1397, 1394, 1383, 1382, 1379, 1378, 1370, 1369, 1364, 1359, 1355, 1353, 1353, 1345, 1196, 1188, 1183, 1181, 1169, 1164, 1158, 1149, 1148, 1140, 1123, 1106, 1043, 1018, 947, 942, 940, 940, 936, 931, 925, 920, 920, 917, 865, 860, 847, 834, 651, 626, 586, 573, 561, 511, 473, 462, 455, 444, 440, 427, 422, 420, 414, 399, 399, 394, 367, 341, 310, 293, 278, 272, 270, 265, 255, 240, 237, 236, 223, 207, 188, 170, 166, 149, 134, 131, 125, 113, 105, 92, 86, 77, 67, 57, 50, 48, 38, 33, 29, 28, 19]}}, "notes_on_the_binding": ["In optB88-vdW the atoms' moments differ much from r²SCAN+rVV10's in the surface alone and the bound molecule.", "In rev-vdW-DF2 the atoms' moments differ much from r²SCAN+rVV10's in the surface alone and the bound molecule.", "In RPBE the atoms' moments differ much from r²SCAN+rVV10's in the surface alone and the bound molecule."], "reactions": [{"sort": "exchange of its OiPr with the face's O–H", "equation": "O–H* + Hf(OiPr)₄ → O–Hf(OiPr)₃* + iPrOH", "reacting_bonds": {"where_the_path's_search_began": "at an O atom bonded to two Ru, with the proton of a neighbour, an OH bonded to two Ru", "bonds_to_form": ["H126–O137", "Hf133–O116"], "bonds_to_break": ["O123–H126"], "bonds_free_to_break_or_stay": ["Hf133–O137"]}, "outcome": "No barrier was found along this path. DFT followed it downhill to the reacted state. It starts 0.15 eV below the reactants apart, with the gas's nearest atom 3.1 Å from one of the surface's.", "doubts": ["Some of these results are doubtful; see the notes after them."], "values": [{"quantity": "reaction energy with all the products on the surface, from the reactants apart", "eV": {"r²SCAN+rVV10": -2.88, "optB88-vdW": -2.83, "rev-vdW-DF2": -2.35, "RPBE": 0.41}, "agreement": "The slab's 3 methods with dispersion agree on the sign, and span 0.53 eV, or 18% of r²SCAN+rVV10's value. RPBE, without dispersion, has the opposite sign to r²SCAN+rVV10."}, {"quantity": "reaction energy with the by-product in the gas, from the reactants apart", "eV": {"r²SCAN+rVV10": -1.59, "optB88-vdW": -1.54, "rev-vdW-DF2": -1.23, "RPBE": 0.59}, "agreement": "The slab's 3 methods with dispersion agree on the sign, and span 0.36 eV, or 23% of r²SCAN+rVV10's value. RPBE, without dispersion, has the opposite sign to r²SCAN+rVV10."}, {"quantity": "desorption energy of the by-product, which includes the surface's relaxation afterwards, with no barrier searched for", "eV": {"r²SCAN+rVV10": 1.29, "optB88-vdW": 1.28, "rev-vdW-DF2": 1.11, "RPBE": 0.18}, "agreement": "The slab's 3 methods with dispersion agree on the sign, and span 0.18 eV, or 14% of r²SCAN+rVV10's value. RPBE, without dispersion, has the same sign as r²SCAN+rVV10."}], "notes": ["In optB88-vdW the atoms' moments differ much from r²SCAN+rVV10's in the surface before the step, the path's end and the surface after the step.", "In rev-vdW-DF2 the atoms' moments differ much from r²SCAN+rVV10's in the surface before the step, the path's end and the surface after the step.", "In RPBE the atoms' moments differ much from r²SCAN+rVV10's in the surface before the step, the path's end and the surface after the step."], "states": [{"state": "the path's start", "is": "no minimum, but the point from which DFT's free relaxation began, as the potential's search placed it", "energy_eV": -0.15, "lengths_Å": {"H126–O137": 3.3, "Hf133–O116": 4.9, "O123–H126": 0.97, "Hf133–O137": 1.96}, "other_bonds_since_the_reactants": "O108–Ru121 formed, and O87–Ru121 parted"}, {"state": "the path's end", "is": "a minimum", "energy_eV": -2.88, "lengths_Å": {"H126–O137": 1.02, "Hf133–O116": 2.21, "O123–H126": 1.46, "Hf133–O137": 2.23}, "bonded_neighbours_Å": {"O116": "Ru100 1.99, Ru103 2.01, Hf133 2.21", "O123": "Ru106 1.92, Ru100 1.93", "H126": "O137 1.02", "Hf133": "O148 1.93, O170 1.94, O159 2.03, O124 2.19, O116 2.21, O137 2.23", "O137": "H126 1.02, C135 1.45, Hf133 2.23"}, "bader_charges_e": {"O116": -1.03, "O123": -0.95, "H126": 0.65, "Hf133": 2.73, "O137": -1.22}, "moments_muB": {"cell": -2.88, "O116": -0.03, "O123": -0.06, "H126": 0.0, "Hf133": 0.0, "O137": 0.0}, "work_function_eV": 4.94, "dipole_e_Å": 0.29, "other_bonds_since_the_reactants": "Ru91–H163, O108–Ru121 and O124–Hf133 formed, and O87–Ru121 parted"}, {"state": "the surface after the step", "is": "a minimum", "lengths_Å": {"Hf133–O116": 2.09}, "bonded_neighbours_Å": {"O116": "Ru100 1.99, Ru103 2.06, Hf133 2.09", "O123": "Ru100 1.89, Ru106 1.90", "Hf133": "O170 1.90, O148 1.93, O159 2.01, O116 2.09, O124 2.18"}, "bader_charges_e": {"O116": -1.07, "O123": -0.83, "Hf133": 2.68}, "moments_muB": {"cell": -2.71, "O116": 0.0, "O123": -0.08, "Hf133": 0.0}, "work_function_eV": 5.03, "cell's_moment_by_method_muB": {"r²SCAN+rVV10": 2.7, "rev-vdW-DF2": 0.0, "optB88-vdW": 0.0, "RPBE": 0.0}, "dipole_e_Å": 0.2, "other_bonds_since_the_reactants": "Ru91–H163, O108–Ru121 and O124–Hf133 formed, and O87–Ru121 parted"}, {"state": "the leaving gas", "is": "a molecule of C₃H₈O", "lengths_Å": {"H126–O137": 0.96}, "bonded_neighbours_Å": {"H126": "O137 0.96", "O137": "H126 0.96, C135 1.43"}, "bader_charges_e": {"H126": 0.55, "O137": -1.11}, "homo_lumo_gap_eV": {"r²SCAN+rVV10": 6.31}}], "notes_on_the_results": {"doubts": ["The program warned of the electronic state or energy of the path's start (lower energy magnetic state)."]}}, {"sort": "scission of one of its C–H bonds", "equation": "Hf(OiPr)₄ → C₁₂H₂₇HfO₄* + H*, by C–H scission", "reacting_bonds": {"where_the_path's_search_began": "at a C bonded to two C, one H and one O, with the molecule's H brought to an OH bonded to one Ru, and its C to an O atom bonded to two Ru", "bonds_to_form": ["H163–O124", "C157–O108"], "bonds_to_break": ["C157–H163"]}, "outcome": "One saddle was found on the path. The product has a lower form, which a learned potential found and DFT relaxed, and the way to it wasn't calculated. The reaction energy is that form's.", "doubts": ["Some of these results are doubtful; see the notes after them."], "values": [{"quantity": "barrier, from the bound molecule to the highest saddle", "eV": {"r²SCAN+rVV10": 1.21, "optB88-vdW": 1.05, "rev-vdW-DF2": 0.98, "RPBE": 1.14}, "agreement": "The slab's 3 methods with dispersion span 0.23 eV, or 19% of r²SCAN+rVV10's value."}, {"quantity": "energy of the highest saddle, from the reactants apart", "eV": {"r²SCAN+rVV10": -1.84, "optB88-vdW": -1.71, "rev-vdW-DF2": -1.27, "RPBE": 1.56}, "agreement": "The slab's 3 methods with dispersion agree on the sign, and span 0.57 eV, or 31% of r²SCAN+rVV10's value. RPBE, without dispersion, has the opposite sign to r²SCAN+rVV10."}, {"quantity": "reaction energy with all the products on the surface, from the reactants apart", "eV": {"r²SCAN+rVV10": -3.93, "optB88-vdW": -3.45, "rev-vdW-DF2": -3.0, "RPBE": 0.16}, "agreement": "The slab's 3 methods with dispersion agree on the sign, and span 0.93 eV, or 24% of r²SCAN+rVV10's value. RPBE, without dispersion, has the opposite sign to r²SCAN+rVV10."}], "notes": ["Where two minima follow each other on the path, the saddle between them wasn't located. They can differ in conformation or in bonding.", "In optB88-vdW the atoms' moments differ much from r²SCAN+rVV10's in the surface before the step, the path's start, the saddle, intermediate 1, the path's end and the settled product.", "In rev-vdW-DF2 the atoms' moments differ much from r²SCAN+rVV10's in the surface before the step, the path's start, the saddle, intermediate 1, the path's end and the settled product.", "In RPBE the atoms' moments differ much from r²SCAN+rVV10's in the surface before the step, the path's start, the saddle, intermediate 1, the path's end and the settled product."], "states": [{"state": "the saddle", "is": "a saddle", "energy_eV": -1.84, "lengths_Å": {"H163–O124": 1.26, "C157–O108": 2.78, "C157–H163": 1.41}, "angles_deg": {"C157–H163–O124": 160, "H163–C157–O108": 50}, "imaginary_wavenumber_per_cm": 2106, "bonded_neighbours_Å": {"O108": "Ru91 1.88, Ru103 1.99, Ru121 2.14", "O124": "H125 0.99, Ru100 2.05", "C157": "O159 1.41, C158 1.50, C156 1.51", "H163": "none"}, "bader_charges_e": {"O108": -0.92, "O124": -1.06, "C157": 0.41, "H163": 0.4, "sum over the atoms from the gas": 0.61}, "moments_muB": {"cell": -6.08, "O108": -0.19, "O124": -0.15, "C157": -0.24, "H163": -0.04}, "work_function_eV": 4.41, "dipole_e_Å": 0.75, "other_bonds_since_the_reactants": "Ru91–O159, O108–Ru121, O111–Hf133 and Ru118–O170 formed, and O87–Ru121 parted"}, {"state": "the settled product", "bonded_neighbours_Å": {"O108": "C157 1.44, Ru103 2.03, Ru91 2.11", "O124": "H125 0.98, H163 1.00, Ru100 2.12", "C157": "O159 1.44, O108 1.44, C156 1.51, C158 1.51", "H163": "O124 1.00"}, "bader_charges_e": {"O108": -1.04, "O124": -1.17, "C157": 0.95, "H163": 0.65}, "moments_muB": {"cell": -2.59, "O108": -0.07, "O124": -0.01, "C157": -0.01, "H163": 0.0}, "work_function_eV": 4.19, "dipole_e_Å": 0.94}], "notes_on_the_results": {"doubts": ["By intermediate 1, Ru91–O159 and O111–Hf133 formed, and Hf133–O159 parted too. The energies include that.", "The single point of the saddle, whose energy is the one used, lies 0.09 eV above the run that made its structure, so the two are probably in different electronic states.", "The program warned of the electronic state or energy of the saddle (lower energy magnetic state)."]}}, {"sort": "scission of its Hf–OiPr bond", "equation": "Hf(OiPr)₄ → Hf(OiPr)₃* + OiPr*", "reacting_bonds": {"where_the_path's_search_began": "with the molecule's Hf brought to an O atom bonded to three Ru, and its O to a Ru atom bonded to four O", "bonds_to_break": ["Hf133–O137"], "pairs_that_the_search_drew_together": ["Hf133–O101", "O137–Ru76"]}, "outcome": "One saddle was found on the path. The product has a lower form, which a learned potential found and DFT relaxed, and the way to it wasn't calculated. The reaction energy is that form's.", "doubts": ["Some of these results are doubtful; see the notes after them."], "values": [{"quantity": "barrier, from the bound molecule to the highest saddle", "eV": {"optB88-vdW": 1.41, "rev-vdW-DF2": 1.44, "RPBE": 1.96}}, {"quantity": "energy of the highest saddle, from the reactants apart", "eV": {"optB88-vdW": -1.35, "rev-vdW-DF2": -0.82, "RPBE": 2.38}}, {"quantity": "reaction energy with all the products on the surface, from the reactants apart", "eV": {"r²SCAN+rVV10": -2.26, "optB88-vdW": -2.18, "rev-vdW-DF2": -1.64, "RPBE": 1.7}, "agreement": "The slab's 3 methods with dispersion agree on the sign, and span 0.62 eV, or 27% of r²SCAN+rVV10's value. RPBE, without dispersion, has the opposite sign to r²SCAN+rVV10."}], "notes": ["In optB88-vdW the atoms' moments differ much from r²SCAN+rVV10's in the surface before the step, the path's start, the saddle, the path's end and the settled product.", "In rev-vdW-DF2 the atoms' moments differ much from r²SCAN+rVV10's in the surface before the step, the path's start, the saddle, the path's end and the settled product.", "In RPBE the atoms' moments differ much from r²SCAN+rVV10's in the surface before the step, the path's start, the saddle, the path's end and the settled product."], "states": [{"state": "the saddle", "is": "a saddle", "lengths_Å": {"Hf133–O137": 3.31, "Hf133–O101": 2.09, "O137–Ru76": 1.95}, "imaginary_wavenumber_per_cm": 35, "bonded_neighbours_Å": {"Ru76": "O122 1.90, O137 1.95, O104 2.03, O101 2.03, O95 2.10, Ru65 2.76", "O101": "Ru97 2.00, Ru76 2.03, Ru106 2.11, Hf133 2.09", "Hf133": "O170 1.88, O159 1.93, O148 1.95, O101 2.09", "O137": "C135 1.40, Ru76 1.95"}, "bader_charges_e": {"Ru76": 1.45, "O101": -1.06, "Hf133": 2.62, "O137": -1.0, "sum over the atoms from the gas": 0.44}, "moments_muB": {"cell": -4.34, "Ru76": -0.87, "O101": -0.01, "Hf133": 0.0, "O137": -0.12}, "work_function_eV": 4.76, "dipole_e_Å": 0.45}, {"state": "the settled product", "bonded_neighbours_Å": {"Ru76": "O122 1.90, O137 1.98, O101 2.02, O104 2.04, O95 2.11, Ru65 2.74", "O101": "Ru97 1.99, Ru76 2.02, Ru106 2.12, Hf133 2.27", "Hf133": "O159 1.91, O170 1.92, O148 1.96, O101 2.27, O80 2.29, O99 2.62", "O137": "C135 1.42, Ru76 1.98"}, "bader_charges_e": {"Ru76": 1.43, "O101": -1.01, "Hf133": 2.64, "O137": -1.02}, "moments_muB": {"cell": -2.72, "Ru76": -0.76, "O101": -0.01, "Hf133": 0.0, "O137": -0.07}, "work_function_eV": 5.21, "dipole_e_Å": 0.05}], "notes_on_the_results": {"doubts": ["Another proposed path, which might be lower, came to nothing in DFT. It reacted in another way first.", "At the saddle none of the step's own bonds is clearly forming or breaking: each is either well beyond a bond's length or little changed by the unstable mode, in which Hf133 moves most. So it's either a very loose saddle or that of another motion on the way, such as a group's turning. Values that rest on it are this path's, and a better path may lie lower."]}}], "rates": {"about": "Rates are by transition-state theory, from each named method's energies on r²SCAN+rVV10's structures, with a value for each temperature. The spread is the range of the methods' logarithms. rev-vdW-DF2 and optB88-vdW are close kin, so their agreement shows little. Gases are ideal, with their translation, rigid rotation, symmetry number and spin. Calculated vibrations are r²SCAN+rVV10's harmonic ones, of the whole molecule and of the surface's light atoms that it engages. A small imaginary one counts as real, and any under 50 cm⁻¹ is raised to that. Estimated vibrations come from a rule of ours, which turns a gas's rigid motions into soft vibrations and is fitted to calculated ones, so their prefactors are only typical ones. On 919 calculated states, most of them outside that fit, it misses the free energy's thermal part by 12% on average (about 13-fold in a rate at 280 °C), and by far more with bulky ligands, so it's shifted to match a like calculated state where there is one. Every site is taken to cover 0.2 nm², to match the calculated one, to ignore its neighbours and to trap each molecule that strikes it while it's empty. Desorption follows from that by detailed balance. “At once” marks a constant over kT/h, about 10¹³ s⁻¹, where this theory fails and no spread is given. A reaction's rate is how fast an unreacted site is converted for good, if that were its only reaction. A product can fall back until its by-product leaves, or until a further step uses it up, which is assumed to take a second. Only the time that a site spends unreacted is counted, so a rate can exceed that step's. The rate includes the wait for a molecule, so it can't exceed the collisions, and methods that all reach that limit may still differ on the barrier. Tunnelling, other conformers and a weakly bound molecule's free gliding are left out, so the spread isn't the whole error. These are single steps on an ideal face, and not rates of growth.", "celsius": [150, 250, 350, 450], "gas_pressure_Pa": 10, "log10_collisions_with_a_site_per_second": [4.1, 4.1, 4.0, 4.0], "the_whole_molecule": {"vibrations": "calculated", "entropy_of_adsorption_J_per_mol_K_at_250_C_and_1_bar": -274, "desorption": {"log10_prefactor_per_second_at_250_C": 22.2, "log10_rate_constant_per_second": {"r²SCAN+rVV10": [-12.7, -6.0, -1.5, 1.7], "rev-vdW-DF2": [-3.3, 1.6, 4.9, 7.2], "optB88-vdW": [-9.3, -3.3, 0.8, 3.7], "spread": [9.4, 7.6, 6.4, 5.5]}}, "log10_share_of_sites_taken_if_it_did_not_react": {"r²SCAN+rVV10": [0.0, 0.0, 0.0, 0.0], "rev-vdW-DF2": [0.0, 0.0, -0.9, -3.2], "optB88-vdW": [0.0, 0.0, 0.0, -0.2], "spread": [0.0, 0.0, 0.9, 3.2]}}, "reactions": [{"equation": "O–H* + Hf(OiPr)₄ → O–Hf(OiPr)₃* + iPrOH", "note": "No barrier was found on the path to its product.", "vibrations": "calculated", "desorption_of_its_by_product": {"log10_prefactor_per_second_at_250_C": 17.5, "log10_rate_constant_per_second": {"r²SCAN+rVV10": [2.9, 5.8, 7.6, 9.0], "rev-vdW-DF2": [5.0, 7.4, 9.1, 10.2], "optB88-vdW": [3.0, 5.8, 7.7, 9.0], "spread": [2.1, 1.6, 1.5, 1.2]}}, "log10_chance_that_a_colliding_molecule_reacts_before_it_leaves": {"r²SCAN+rVV10": [0.0, 0.0, 0.0, 0.0], "rev-vdW-DF2": [0.0, 0.0, 0.0, 0.0], "optB88-vdW": [0.0, 0.0, 0.0, 0.0], "spread": [0.0, 0.0, 0.0, 0.0]}, "log10_rate_per_site_per_second_if_it_were_the_only_reaction": {"r²SCAN+rVV10": [2.6, 4.0, 4.0, 4.0], "rev-vdW-DF2": [4.1, 4.1, 4.0, 4.0], "optB88-vdW": [4.1, 4.1, 4.0, 4.0], "spread": [1.5, 0.0, 0.0]}}, {"equation": "Hf(OiPr)₄ → C₁₂H₂₇HfO₄* + H*, by C–H scission", "vibrations": "calculated and estimated", "over_its_transition_state_from_the_bound_molecule": {"log10_prefactor_per_second_at_250_C": 13.1, "log10_rate_constant_per_second": {"r²SCAN+rVV10": [-1.2, 1.5, 3.4, 4.8], "rev-vdW-DF2": [1.5, 3.7, 5.2, 6.3], "optB88-vdW": [0.7, 3.1, 4.7, 5.9], "spread": [2.7, 2.2, 1.8, 1.5]}}, "log10_rate_per_site_per_second_if_it_were_the_only_reaction": {"r²SCAN+rVV10": [-1.2, 1.5, 3.3, 3.9], "rev-vdW-DF2": [1.5, 3.6, 3.8], "optB88-vdW": [0.7, 3.0, 3.9, 3.9]}}, {"equation": "Hf(OiPr)₄ → Hf(OiPr)₃* + OiPr*", "note": "By r²SCAN+rVV10 at 150 °C its product mostly falls back, so its rate rests on the assumed further step, and would be higher if that is quicker.", "vibrations": "calculated and estimated", "over_its_transition_state_from_the_bound_molecule": {"log10_prefactor_per_second_at_250_C": 13.1, "log10_rate_constant_per_second": {"rev-vdW-DF2": [-4.5, -1.2, 1.1, 2.8], "optB88-vdW": [-4.2, -0.9, 1.3, 3.0]}}, "log10_rate_per_site_per_second_if_it_were_the_only_reaction": {"r²SCAN+rVV10": [-9.3, -7.5, -6.3, -5.4], "rev-vdW-DF2": [-7.3, -5.9, -5.9, -7.5], "optB88-vdW": [-6.9, -5.6, -4.7, -4.2], "spread": [2.4, 1.6, 3.3]}}]}, "notes_on_the_results": {"doubts": ["This is one patch of 1.6 nm², whose sites differ from each other and from other patches', and it has many forms of much the same energy. Its thickness and oxygen content were set, and not calculated. In r²SCAN+rVV10 some of its Ru have weak moments, which weren't checked against a measurement.", "The face has rearranged under the bound molecule, in that 1 of its Ru–O bonds parted. The binding includes that, and no barrier to it was searched for.", "In r²SCAN+rVV10 the sizes of the face's moments grow by 4 μB in all under the bound molecule, and the binding includes that change."]}, "run_times": ["placing of the adsorbate's starts, by geometry alone: 12 s on 4 vCPUs (Intel Xeon).", "relaxations with a learned potential, and not DFT, 2 runs (177 atoms): 2 to 91 s each on one shared H100.", "anneals by molecular dynamics, and relaxations with a learned potential, and not DFT, 4 runs (165 to 177 atoms): 22 to 74 s each on one shared H100.", "search for poses with the learned potential PET-MAD-S 1.6.0 and D3 (177 atoms): 2,875 s on 16 vCPUs (Intel Xeon).", "search for poses with the learned potential PET-OMat-S 1.0.0 and D3 (177 atoms): 1,631 s on 16 vCPUs (Intel Xeon).", "a run of the DFT code that needed more memory, 68 runs (132 to 177 atoms): 941 to 6,092 s each on 16 vCPUs (AMD EPYC, Intel Xeon).", "r²SCAN+rVV10 relaxation, with the learned potential PET-MAD choosing the steps, 9 runs (132 to 177 atoms): 566 to 3,154 s each on 32 vCPUs (AMD EPYC, Intel Xeon).", "r²SCAN+rVV10 single point, with a search for lower electronic states, 19 runs (132 to 177 atoms): 1,209 to 5,677 s each on 16 vCPUs (AMD EPYC, Intel Xeon).", "r²SCAN+rVV10 relaxation of a molecule in the DFT code, with the learned potential PET-MAD choosing the steps (45 atoms): 133 s on 16 vCPUs (AMD EPYC).", "r²SCAN+rVV10 single point of a molecule in the DFT code, with a search for lower electronic states (45 atoms): 87 s on 16 vCPUs (AMD EPYC).", "r²SCAN+rVV10 relaxation, with the learned potential PET-MAD choosing the steps, 7 runs (132 to 177 atoms): 94 to 154 s each on one H100.", "search for the step's paths with the learned potential PET-MAD and D3(BJ), 3 runs (177 atoms): 5,407 to 9,101 s each on 32 vCPUs (AMD EPYC, Intel Xeon).", "r²SCAN+rVV10 search for saddles and their ends in the DFT code, with the learned potential PET-MAD choosing the steps, 10 runs (177 atoms): 5,466 to 54,267 s each on 32 vCPUs (AMD EPYC, Intel Xeon).", "r²SCAN+rVV10 relaxation of a molecule in the DFT code, with the learned potential PET-MAD choosing the steps (12 atoms): 26 s on 8 vCPUs (Intel Xeon).", "r²SCAN+rVV10 single point of a molecule in the DFT code, with a search for lower electronic states (12 atoms): 31 s on 8 vCPUs (AMD EPYC).", "rev-vdW-DF2 single point of a molecule in the DFT code, with a search for lower electronic states (45 atoms): 51 s on 16 vCPUs (AMD EPYC).", "optB88-vdW single point of a molecule in the DFT code, with a search for lower electronic states (45 atoms): 54 s on 16 vCPUs (AMD EPYC).", "RPBE single point of a molecule in the DFT code, with a search for lower electronic states (45 atoms): 47 s on 16 vCPUs (AMD EPYC).", "rev-vdW-DF2 single point of a molecule in the DFT code, with a search for lower electronic states (12 atoms): 38 s on 8 vCPUs (Intel Xeon).", "optB88-vdW single point of a molecule in the DFT code, with a search for lower electronic states (12 atoms): 40 s on 8 vCPUs (Intel Xeon).", "RPBE single point of a molecule in the DFT code, with a search for lower electronic states (12 atoms): 21 s on 8 vCPUs (Intel Xeon).", "rev-vdW-DF2 single point, with a search for lower electronic states, 4 runs (132 to 177 atoms): 700 to 2,048 s each on 16 vCPUs (AMD EPYC, Intel Xeon).", "optB88-vdW single point, with a search for lower electronic states, 4 runs (132 to 177 atoms): 726 to 1,033 s each on 16 vCPUs (AMD EPYC, Intel Xeon).", "RPBE single point, with a search for lower electronic states, 4 runs (132 to 177 atoms): 918 to 1,426 s each on 16 vCPUs (AMD EPYC, Intel Xeon).", "rev-vdW-DF2 single points on 2 structures in the DFT code, with a search for lower electronic states (177 atoms): 5,577 s on 16 vCPUs (Intel Xeon).", "optB88-vdW single points on 2 structures in the DFT code, with a search for lower electronic states (177 atoms): 2,962 s on 16 vCPUs (Intel Xeon).", "RPBE single points on 2 structures in the DFT code, with a search for lower electronic states (177 atoms): 1,302 s on 16 vCPUs (AMD EPYC).", "rev-vdW-DF2 single points on 4 structures in the DFT code, with a search for lower electronic states (177 atoms): 5,883 s on 16 vCPUs (Intel Xeon).", "optB88-vdW single points on 4 structures in the DFT code, with a search for lower electronic states (177 atoms): 3,321 s on 16 vCPUs (AMD EPYC).", "RPBE single points on 4 structures in the DFT code, with a search for lower electronic states (177 atoms): 3,788 s on 16 vCPUs (Intel Xeon).", "rev-vdW-DF2 single points on 3 structures in the DFT code, with a search for lower electronic states (177 atoms): 2,086 s on 16 vCPUs (AMD EPYC).", "optB88-vdW single points on 3 structures in the DFT code, with a search for lower electronic states (177 atoms): 2,757 s on 16 vCPUs (AMD EPYC).", "RPBE single points on 3 structures in the DFT code, with a search for lower electronic states (177 atoms): 4,063 s on 16 vCPUs (Intel Xeon).", "r²SCAN+rVV10 force constants by finite differences in the DFT code, 49 runs (132 to 177 atoms): 1,044 to 4,818 s each on 32 vCPUs (AMD EPYC, Intel Xeon).", "r²SCAN+rVV10 force constants by finite differences in the DFT code, 2 runs (45 atoms): 2,015 to 2,165 s each on 16 vCPUs (AMD EPYC).", "r²SCAN+rVV10 force constants by finite differences in the DFT code (12 atoms): 259 s on 8 vCPUs (AMD EPYC)."]}